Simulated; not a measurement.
{"title": "On bare α-Al₂O₃(0001), one Al atom takes 3 Cl and then 2 THF", "sort": "ligand addition", "process": "A model of a step in thermal atomic layer etching. Materials and reagents are varied systematically, so this pair needn't be a known or workable etch.", "surface": "bare α-Al₂O₃(0001). The reacting atom is one of the top Al atoms, chosen for its low coordination. It starts with 3 O as neighbours.", "notation": "Each energy is that of its equation's right side less the left, so it's negative where energy is released. What isn't in square brackets is a gas. THF is tetrahydrofuran.", "series": [{"series": "On oxides, a metal atom takes 3 Cl and then 2 THF", "what_changes": "the surface", "here": "bare α-Al₂O₃(0001)"}, {"series": "On bare α-Al₂O₃(0001), one Al atom takes 3 Cl and then 2 of a neutral base", "what_changes": "the ligand", "here": "THF"}, {"series": "On bare α-Al₂O₃(0001), one Al atom takes 3 Cl and then one THF after another", "what_changes": "their number", "here": 2}], "method": {"slab": "The slab was cut from the bulk crystal, with 4 Al–O₃–Al layers, of which the lowest is held. Its back is bare and relaxed. For this record DFT relaxed all but the 35 held atoms of the slab's 140 (Al₅₆O₈₄), in a periodic cell of 12.58 by 12.58 Å at 120° (1.37 nm²) that is 27.5 Å high.", "dft": "Plane-wave PAW DFT in our DFT code, with a cutoff of 570 eV (around which the plane waves fade out), the Γ point alone, Gaussian smearing of 0.02 eV and a dipole correction. Each gas is one molecule in a box, at the same cutoff. Structures were converged on r²SCAN+rVV10's own forces, to 0.03 eV/Å unless a doubt says otherwise, by our optimiser, in which a learned potential only chooses the next point. Each energy is then a single point with a search for lower electronic states, magnetic ones included. The values in HSE06-D3(BJ), rev-vdW-DF2, RPBE and ωB97M-V are such single points on r²SCAN+rVV10's structures, and not those methods' own minima or saddles. RPBE has no dispersion term, so can put a state that dispersion binds, as it does a large adsorbed molecule, far too high.", "search": "Each changed surface was searched with the potential PET-MAD-S 1.6, learned from r²SCAN without spin, with D3(BJ) added, in 480 to 1152 relaxations from random starts, short hot dynamics, ligands placed anew, hops of anions and hops of protons. Only forms in which every ligand is whole and bonded to the reacting atom, and no other metal atom has moved by over 1.6 Å, were counted. Those counts include a deeper search, from new starts and with more moves of anions, for the surface with 3 Cl and 1 THF on its Al atom and 3 H on its O atoms, the surface with 3 Cl and 2 THF on its Al atom and 3 H on its O atoms and the surface without its Al atom and with 3 H in its place. Some of its starts had the Cl and OH where other ligands' searches had put them. The vacancy was also searched without the limit on moves, which gained 0.1 eV at most. Molecules' shapes and spins were searched with the learned potential OrbMol-v2. DFT relaxed the lowest one or few of each, and its own lowest is given. A lower form may exist.", "crystal": "The bulk crystal is Al₂O₃ in the space group R-3c, relaxed in r²SCAN+rVV10, with a 5×5×5 mesh of k-points."}, "known_errors": ["This sort of step hasn't been checked against measurements on surfaces.", "A search with twice the effort and another seed led DFT to a form of one of the changed surfaces over 0.1 eV lower in 11 of 46 repeated cases (by up to 1.33 eV). Those repeats were made without any deeper search. On halides, slabs with 1.5 to 2.1 times the atoms changed 12 cases' energies by 0.076 eV on average (2.1% of their mean size), and by at most 0.22. VASP, on the same structures and where it found the same total moments, changed 26 cases' energies by 0.035 eV on average (1.3% of their mean size), and by at most 0.18. A finer k-mesh changed 24 cases' energies by 0.007 eV on average (0.2% of their mean size), and by at most 0.08.", "With two or more ligands on the atom, one search alone can miss a far lower form. ", "Molecules and crystals passed our check of the changes between like cases, against measured or tabulated enthalpies, which include the vibrations that these energies lack. r²SCAN+rVV10's mean errors, with their shares of the enthalpies' mean size, were 0.17 eV (5%) for 19 sublimations of halides, 0.10 eV (9%) for 13 gaseous dimers and adducts, 0.31 eV (33%) for 9 gas reactions that each exchange two to four F for Cl (half of it from InF₃ alone) and 0.33 eV (35%) for 4 reactions that form gaseous acetylacetonates. In the first two groups its values mostly lie above the enthalpies. On r²SCAN+rVV10's structures the four shares were 4, 8, 50 and 52% in HSE06-D3(BJ); 11, 10, 39 and 46% in rev-vdW-DF2; 43, 42, 41 and 53% in RPBE; 4, 5, 35 and 24% in ωB97M-V.", "Energies are electronic ones, extrapolated to no smearing, with no zero-point, thermal or entropy terms and no spin–orbit coupling. They hold for this slab and coverage, and the slab's size wasn't varied for this case.", "These are differences between minima. No barrier was calculated, nor any decomposition of the ligands, and each gas is the one written molecule, though some would condense or form larger ones."], "doubts": ["Some of these results are doubtful; see the notes after them."], "values": [{"quantity": "energy to take up the last ligand", "definition": "[the surface with 3 Cl and 1 THF on its Al atom and 3 H on its O atoms] + THF → [the surface with 3 Cl and 2 THF on its Al atom and 3 H on its O atoms]", "eV": {"r²SCAN+rVV10": -0.94, "HSE06-D3(BJ)": -0.89, "rev-vdW-DF2": -0.83, "RPBE": 0.33, "ωB97M-V": -1.04}, "agreement": "The 4 methods with dispersion agree on the sign, and span 0.21 eV, or 22% of r²SCAN+rVV10's value. RPBE, without dispersion, has the opposite sign to r²SCAN+rVV10."}, {"quantity": "energy for the atom to leave with its ligands", "definition": "[the surface with 3 Cl and 2 THF on its Al atom and 3 H on its O atoms] → [the surface without its Al atom and with 3 H in its place] + AlCl₃(THF)₂", "eV": {"r²SCAN+rVV10": 2.84, "HSE06-D3(BJ)": 3.18, "rev-vdW-DF2": 2.6, "RPBE": 0.44, "ωB97M-V": 2.97}, "agreement": "The 4 methods with dispersion agree on the sign, and span 0.58 eV, or 20% of r²SCAN+rVV10's value. RPBE, without dispersion, has the same sign as r²SCAN+rVV10."}, {"quantity": "energy of the whole removal from this site", "definition": "[the starting surface] + 3 HCl + 2 THF → [the surface without its Al atom and with 3 H in its place] + AlCl₃(THF)₂", "eV": {"r²SCAN+rVV10": -3.78, "HSE06-D3(BJ)": -3.42, "rev-vdW-DF2": -3.31, "RPBE": -2.33, "ωB97M-V": -3.66}, "agreement": "The 4 methods with dispersion agree on the sign, and span 0.47 eV, or 12% of r²SCAN+rVV10's value. RPBE, without dispersion, has the same sign as r²SCAN+rVV10."}, {"quantity": "energy of the whole removal from the bulk crystal", "definition": "[one Al atom's share of the bulk crystal] + 3 HCl + 2 THF → AlCl₃(THF)₂ + 1.5 H₂O", "eV": {"r²SCAN+rVV10": -0.86, "HSE06-D3(BJ)": -0.66, "rev-vdW-DF2": -0.74, "RPBE": -0.63, "ωB97M-V": -0.82}, "agreement": "The 4 methods with dispersion agree on the sign, and span 0.20 eV, or 23% of r²SCAN+rVV10's value. RPBE, without dispersion, has the same sign as r²SCAN+rVV10."}], "notes": ["In the search for the surface with 3 Cl and 1 THF on its Al atom and 3 H on its O atoms, the learned potential met a form 3.20 eV below its own lowest, in which a ligand was no longer bonded to the reacting atom, and which DFT didn't calculate (DFT met a form 1.88 eV lower in which a ligand was no longer bonded to the reacting atom). That form was passed over, so the state may be metastable.", "With 3 Cl and 1 THF, the Al atom has moved 4.7 Å from its site, and is already partly removed.", "In the search for the surface with 3 Cl and 2 THF on its Al atom and 3 H on its O atoms, the learned potential met a form 3.76 eV below its own lowest, in which a ligand was no longer bonded to the reacting atom, and which DFT didn't calculate. That form was passed over, so the state may be metastable.", "With 3 Cl and 2 THF, the Al atom has moved 4.9 Å from its site, and is already partly removed.", "In r²SCAN+rVV10 the first THF's uptake costs 1.35 eV. So the state with one may be a forced one, or have a lower form, which makes the second's uptake look stronger."], "states": {"about": "All of these are r²SCAN+rVV10's, unless a key names another method. An atom's number is its place in the cell, and a bonded neighbour is any atom within about 1.3 times the sum of the covalent radii. A slab's gap and edges are those of the whole thin slab at its k-points, surface states and underside included, so they aren't the material's own. Where a molecule has no bound empty level, its LUMO is a state of its box. The dipole is the whole cell's, and is positive where its positive end is on top. Numbers differ from state to state. Positions are those of the reacting atom, its ligands and their bonded neighbours, or of the atoms around a vacancy, with the vacuum along +z.", "each": [{"state": "the starting surface", "formula": "Al₅₆O₈₄", "bonded_neighbours_Å": {"Al139": "O130 1.69, O126 1.69, O118 1.69"}, "bonds_that_tie_it_to_the_surface_Å": {"Al139": [1.69, 1.69, 1.69]}, "bader_charges_e": {"Al139": 2.55}, "gap_eV": {"r²SCAN+rVV10": 5.37, "HSE06-D3(BJ)": 6.18}, "band_edges_from_the_vacuum_eV": {"r²SCAN+rVV10": {"highest_filled": -6.65, "lowest_empty": -1.28}, "HSE06-D3(BJ)": {"highest_filled": -7.37, "lowest_empty": -1.19}}, "dipole_e_Å": 0.01, "positions_Å": "O118 10.56 3.56 12.62; O126 8.71 5.81 12.62; O130 7.69 3.08 12.62; Al139 8.98 4.15 12.76"}, {"state": "the surface with 3 Cl and 1 THF on its Al atom and 3 H on its O atoms", "formula": "Al₅₆C₄H₁₁O₈₅Cl₃", "other_starts_relaxed_by_dft_lie_higher_by_eV": [0.49, 0.55, 0.55, 0.78], "bonded_neighbours_Å": {"Al139": "O123 1.79, O142 1.89, Cl141 2.17, Cl158 2.37, Cl157 2.53", "H155": "O118 0.96", "H156": "O126 0.97", "H159": "O130 0.96"}, "bonds_that_tie_it_to_the_surface_Å": {"Al139": [1.79]}, "ligands'_bonds_to_metal_atoms_Å": ["Cl: Cl141–Al139 2.17", "THF: O142–Al139 1.89", "Cl: Cl157–Al136 2.20, Cl157–Al139 2.53", "Cl: Cl158–Al137 2.23, Cl158–Al139 2.37"], "rise_from_its_starting_place_Å": 2.14, "bader_charges_e": {"Al139": 2.53, "Cl141": -0.82, "O142": -1.21, "Cl157": -0.84, "Cl158": -0.84, "sum over the ligands": -2.51}, "gap_eV": {"r²SCAN+rVV10": 5.32, "HSE06-D3(BJ)": 6.17}, "dipole_e_Å": 0.02}, {"state": "the surface with 3 Cl and 2 THF on its Al atom and 3 H on its O atoms", "formula": "Al₅₆C₈H₁₉O₈₆Cl₃", "other_starts_relaxed_by_dft_lie_higher_by_eV": [0.07, 0.18, 0.18], "bonded_neighbours_Å": {"Al139": "O123 1.88, O142 1.93, O160 2.21, Cl141 2.23, Cl158 2.38, Cl157 2.48", "H155": "O118 0.96", "H156": "O126 0.97", "H159": "O130 0.97"}, "bonds_that_tie_it_to_the_surface_Å": {"Al139": [1.88]}, "ligands'_bonds_to_metal_atoms_Å": ["Cl: Cl141–Al139 2.23", "THF: O142–Al139 1.93", "Cl: Cl157–Al136 2.19, Cl157–Al139 2.48", "Cl: Cl158–Al137 2.21, Cl158–Al139 2.38", "THF: O160–Al139 2.21"], "rise_from_its_starting_place_Å": 2.44, "bader_charges_e": {"Al139": 2.54, "Cl141": -0.82, "O142": -1.2, "Cl157": -0.84, "Cl158": -0.84, "O160": -1.16, "sum over the ligands": -2.52}, "gap_eV": {"r²SCAN+rVV10": 5.28, "HSE06-D3(BJ)": 6.06}, "band_edges_from_the_vacuum_eV": {"r²SCAN+rVV10": {"highest_filled": -6.76, "lowest_empty": -1.48}, "HSE06-D3(BJ)": {"highest_filled": -7.47, "lowest_empty": -1.41}}, "dipole_e_Å": -0.19, "positions_Å": "O118 10.49 3.58 12.58; O123 4.93 2.58 13.36; O126 8.71 5.78 12.58; O130 7.59 3.13 12.51; Al136 5.38 0.84 13.28; Al137 4.51 5.70 13.06; Al139 4.86 2.98 15.20; Cl141 5.05 3.09 17.41; O142 2.96 2.71 15.35; C143 1.99 3.76 15.74; C144 0.83 3.02 16.36; C145 0.87 1.66 15.67; C146 2.35 1.39 15.55; H147 1.73 4.29 14.82; H148 2.50 4.42 16.44; H149 0.98 2.91 17.44; H150 -0.11 3.55 16.20; H151 0.37 0.88 16.25; H152 0.41 1.70 14.69; H153 2.61 0.78 14.69; H154 2.77 0.98 16.48; H155 10.76 3.28 13.45; H156 8.91 4.84 12.64; Cl157 5.36 0.57 15.46; Cl158 4.62 5.35 15.24; H159 7.33 3.26 13.43; O160 7.04 3.31 15.16; C161 7.92 2.27 15.73; C162 9.31 2.89 15.85; C163 9.10 4.41 15.65; C164 7.59 4.60 15.62; H165 7.50 1.99 16.69; H166 7.88 1.43 15.04; H167 9.97 2.47 15.09; H168 9.73 2.66 16.82; H169 9.54 4.76 14.72; H170 9.54 4.99 16.46; H171 7.17 4.79 16.61; H172 7.27 5.35 14.91"}, {"state": "THF", "formula": "C₄H₈O", "bader_charges_e": {"O1": -1.09}}, {"state": "the surface without its Al atom and with 3 H in its place", "formula": "Al₅₅H₃O₈₄", "bonded_neighbours_Å": {"H140": "O130 0.96", "H141": "O126 0.97", "H142": "O118 0.96", "O130": "H140 0.96, Al111 1.80, Al102 1.89", "O118": "H142 0.96, Al107 1.80, Al104 1.89", "O126": "H141 0.97, Al112 1.79, Al105 1.86"}, "gap_eV": {"r²SCAN+rVV10": 5.38, "HSE06-D3(BJ)": 6.21}, "dipole_e_Å": 0.02, "positions_Å": "O118 10.51 3.57 12.57; O126 8.73 5.80 12.60; O130 7.70 3.14 12.57; H140 7.38 3.18 13.48; H141 8.92 4.85 12.69; H142 10.59 3.30 13.48"}, {"state": "AlCl₃(THF)₂", "formula": "AlC₈H₁₆O₂Cl₃", "other_starts_relaxed_by_dft_lie_higher_by_eV": [0.0], "bonded_neighbours_Å": {"Al1": "O5 2.00, O18 2.00, Cl4 2.15, Cl3 2.15, Cl2 2.19"}, "bader_charges_e": {"Al1": 2.52, "Cl2": -0.84, "Cl3": -0.83, "Cl4": -0.83, "O5": -1.18, "O18": -1.18}, "homo_lumo_gap_eV": {"r²SCAN+rVV10": 6.73, "HSE06-D3(BJ)": 7.08}, "positions_Å": "Al1 11.21 10.45 9.53; Cl2 10.10 9.81 7.76; Cl3 12.57 12.12 9.40; Cl4 10.93 9.39 11.39; O5 12.69 9.21 9.01; C6 12.56 7.76 9.19; C7 13.59 7.17 8.25; C8 13.56 8.15 7.08; C9 13.46 9.49 7.79; H10 11.54 7.48 8.90; H11 12.72 7.55 10.24; H12 14.57 7.16 8.72; H13 13.33 6.15 7.96; H14 14.43 8.10 6.44; H15 12.66 7.99 6.47; H16 14.43 9.87 8.11; H17 12.92 10.25 7.23; O18 9.71 11.69 9.98; C19 8.45 11.18 10.51; C20 7.45 12.29 10.24; C21 7.95 12.84 8.91; C22 9.45 12.83 9.10; H23 8.20 10.27 9.97; H24 8.61 10.95 11.56; H25 7.51 13.05 11.02; H26 6.43 11.91 10.20; H27 7.57 13.84 8.69; H28 7.67 12.17 8.09; H29 10.01 12.68 8.18; H30 9.82 13.72 9.61"}, {"state": "HCl", "formula": "HCl", "bonded_neighbours_Å": {"H1": "Cl2 1.28"}, "bader_charges_e": {"H1": 0.29, "Cl2": -0.29}}, {"state": "H₂O", "formula": "H₂O", "bonded_neighbours_Å": {"H1": "O2 0.96"}, "bader_charges_e": {"H1": 0.57, "O2": -1.14}}]}, "notes_on_the_results": {"doubts": ["In the surface with 3 Cl and 2 THF on its Al atom and 3 H on its O atoms the ligands come within 2.9 Å of their periodic images, so its energy is that of a crowded layer."]}, "run_times": ["r²SCAN+rVV10 relaxation in our DFT code, with the learned potential PET-MAD choosing the steps, 13 runs (140 to 172 atoms): 36 to 255 s each on 16 vCPUs (AMD EPYC, Intel Xeon).", "r²SCAN+rVV10 single point in our DFT code, with a search for lower electronic states, 13 runs (140 to 172 atoms): 47 to 259 s each on 16 vCPUs (AMD EPYC, AMD EPYC 9755, Intel Xeon, Intel Xeon Platinum 8488C).", "search for low forms with the learned potential PET-MAD and D3(BJ), 26 runs (142 to 172 atoms): 1,371 to 8,160 s each on 16 vCPUs (AMD EPYC, Intel Xeon).", "search for low forms with the learned potential PET-MAD and D3(BJ) (140 atoms): 2,277 s on 32 vCPUs (Intel Xeon).", "rev-vdW-DF2 single point in our DFT code, with a search for lower electronic states, 5 runs (140 to 172 atoms): 32 to 90 s each on 16 vCPUs (AMD EPYC, Intel Xeon).", "RPBE single point in our DFT code, with a search for lower electronic states, 5 runs (140 to 172 atoms): 20 to 77 s each on 16 vCPUs (AMD EPYC, AMD EPYC 9755, Intel Xeon).", "HSE06-D3(BJ) single point in our DFT code, with a search for lower electronic states, 3 runs (140 to 142 atoms): 14 to 16 s each on one H200.", "ωB97M-V single point in our DFT code, with a search for lower electronic states, 2 runs (140 to 142 atoms): 20 to 26 s each on one H200.", "HSE06-D3(BJ) single point in our DFT code, with a search for lower electronic states, 2 runs (159 to 172 atoms): 15 to 21 s each on one H100.", "ωB97M-V single point in our DFT code, with a search for lower electronic states, 3 runs (142 to 172 atoms): 30 to 41 s each on one H100.", "search for a molecule's low forms with the learned potential OrbMol-v2, 4 runs (2 to 30 atoms): 8 to 206 s each on 8 vCPUs (AMD EPYC).", "r²SCAN+rVV10 relaxation of a molecule in our DFT code, with the learned potential OrbMol-v2 choosing the steps, 5 runs (2 to 30 atoms): 13 to 232 s each on 16 vCPUs (AMD EPYC, Intel Xeon).", "r²SCAN+rVV10 single point of a molecule in our DFT code, with a search for lower electronic states, 3 runs (2 to 13 atoms): 32 to 41 s each on 8 vCPUs (AMD EPYC).", "rev-vdW-DF2 single point of a molecule in our DFT code, with a search for lower electronic states, 3 runs (2 to 13 atoms): 18 to 26 s each on 8 vCPUs (AMD EPYC).", "RPBE single point of a molecule in our DFT code, with a search for lower electronic states, 3 runs (2 to 13 atoms): 9 to 13 s each on 8 vCPUs (AMD EPYC).", "HSE06-D3(BJ) single point of a molecule in our DFT code, with a search for lower electronic states, 3 runs (2 to 13 atoms): 17 to 38 s each on 8 vCPUs (AMD EPYC).", "a run of our DFT code that needed more memory (13 atoms): 41 s on 8 vCPUs (AMD EPYC).", "ωB97M-V single point of a molecule in our DFT code, with a search for lower electronic states (13 atoms): 18 s on one H200.", "r²SCAN+rVV10 single point of a molecule in our DFT code, with a search for lower electronic states, 2 runs (30 atoms): 51 to 110 s each on 16 vCPUs (AMD EPYC, Intel Xeon).", "rev-vdW-DF2 single point of a molecule in our DFT code, with a search for lower electronic states (30 atoms): 60 s on 16 vCPUs (AMD EPYC 9755).", "RPBE single point of a molecule in our DFT code, with a search for lower electronic states (30 atoms): 38 s on 16 vCPUs (AMD EPYC).", "HSE06-D3(BJ) single point of a molecule in our DFT code, with a search for lower electronic states (30 atoms): 13 s on one H100.", "ωB97M-V single point of a molecule in our DFT code, with a search for lower electronic states (30 atoms): 25 s on one H100.", "ωB97M-V single point of a molecule in our DFT code, with a search for lower electronic states, 2 runs (2 to 3 atoms): 60 to 66 s each on 8 vCPUs (AMD EPYC).", "r²SCAN+rVV10 single point of the bulk crystal in our DFT code, with a search for lower electronic states (10 atoms): 4 s on 16 vCPUs (AMD EPYC).", "rev-vdW-DF2 single point of the bulk crystal in our DFT code, with a search for lower electronic states (10 atoms): 5 s on 16 vCPUs (AMD EPYC).", "RPBE single point of the bulk crystal in our DFT code, with a search for lower electronic states (10 atoms): 4 s on 16 vCPUs (AMD EPYC).", "HSE06-D3(BJ) single point of the bulk crystal in our DFT code, with a search for lower electronic states (10 atoms): 13 s on one H200.", "ωB97M-V single point of the bulk crystal in our DFT code, with a search for lower electronic states (10 atoms): 15 s on one H200."]}